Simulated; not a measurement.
{"formula": "GeSeBr2", "space_group": "Pnna", "property": "Bader charges", "method": {"name": "r²SCAN+rVV10, with Bader's analysis of the density", "program": "our DFT code", "known_error": "In our tests on over 100 crystals, our DFT code's and VASP's mean charges of an element differed by 0.01 e in the median, and by about 0.3 e at most, in perchlorates, where our DFT code's match a calculation with all the electrons."}, "notes": ["A Bader charge is not an oxidation state: in a salt it's usually smaller, and in an alloy it also counts how the atoms share the space.", "Our own script averages the atoms' charges, and gives any maximum of the density on a bond between two like atoms of a non-metal or metalloid to those atoms.", "The remaining notes are on the crystal's structure and ground state.", "The gap of a halide in r²SCAN+rVV10 is typically 25 to 35% too narrow, by our tests."], "structure": {"cell": {"a": 5.826, "b": 5.433, "c": 15.861}, "sites": [["Ge", "4c", 0.25, 0, 0.1736], ["Se", "4d", -0.0069, 0.25, 0.25], ["Br", "8e", 0.0101, 0.7281, 0.4111]], "relaxed_in": "r²SCAN+rVV10", "starting_structure": "a calculated one from the Alexandria database"}, "values": {"mean_charges_e": {"Ge": 1.27, "Se": -0.45, "Br": -0.41}, "mean_basin_volumes_Å3": {"Ge": 14.5, "Se": 33.3, "Br": 38.8}}, "ground_state": {"method": "r²SCAN+rVV10", "program": "our DFT code", "energy_above_hull_meV_per_atom": 12, "magnetic_order": "none"}, "run_times": {"this_property": ["Our DFT code, r²SCAN+rVV10 single point with Bader charges (16 atoms, 80 k-points): 20 s on 16 vCPUs (Intel Xeon)."]}}